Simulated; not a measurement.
{"property": "formation energy and charge levels of a defect in a 2D semiconductor or insulator", "host": "monolayer MoSSe (Janus 2H)", "formula": "MoSSe", "defect": "a vacancy on a site of S beside a vacancy on a site of S in the same plane of atoms", "symbol": "v_S–v_S", "series": ["Atoms on a site of S, beside a vacancy on a site of S in the same plane of atoms, in monolayer MoSSe, with what is put in changing", "Monolayers with a vacancy on the site of an anion beside a vacancy on the site of an anion in the same plane of atoms, with the host changing"], "method": "Plane-wave PAW DFT in our DFT code, on a free-standing monolayer that repeats only in its plane, with no symmetry and no vibrations. r²SCAN+rVV10 made 75 rough relaxations in a cell of 48 sites at one k-point, from different sites, remade bonds, random moves and net spins, and from the lowest neutral shapes among 120 relaxations in the learned potential PET-MAD and in another. r²SCAN+rVV10 relaxed the lowest few at each charge in the main cell of 108 sites at Γ, and HSE06, which has no dispersion here, relaxed the lowest few of those, and each charge's shape at the next. r²SCAN+rVV10 also tried HSE06's lowest. rev-vdW-DF2 relaxed only r²SCAN+rVV10's lowest, or failing that HSE06's. Each of these three functionals has its own lattice, which is held. Forces were brought under 0.025 eV/Å. The charges from −2 to +2 were tried. The screened hybrid is a single point on HSE06's structure. It is r²SCAN with a share of exact exchange that follows the sheet's calculated screening, from 6% at short range to 100% at long range. Spin–orbit coupling is only in the values that name it, which are single points with any moment along the normal. Each listed charge's lowest state in the main cell was tested by our DFT code's search for lower electronic states. A charged cell is corrected to a lone defect by our own form of the dielectric-slab correction (after Komsa and others, Phys. Rev. X 4, 031044), with r²SCAN+rVV10's static polarisabilities and the far atoms' potentials.", "lab_check_and_known_error": "This kind missed its lab check for levels, sites and ionisation energies, and passed it for the type of doping. The levels were measured by tunnelling in Mo and W dichalcogenides on substrates, while these sheets are free, and are themselves uncertain by 0.1 to 0.35 eV. With spin–orbit shifts added, HSE06's one-electron levels missed 21 measured depths by 0.30 eV on average (14% of the gap, against a mark of 10%), mostly by being shallower, and ordered 87% of clearly different pairs rightly. Its charge transition levels missed 12 by 0.29 eV (15%), the screened hybrid's by 0.27 (14%), and both ordered only 55% rightly. HSE06 had the measured type of doping in 24 of 26 cases, and the site, shape or spin in 10 of 14, some of them measured on thicker crystals, and two hosts' ionisation energies missed by 3% on average. Before doubtful measurements were set aside those were 25 of 29, 10 of 15 and, for three hosts, 6%. No formation energy was checked against a measurement. In r²SCAN+rVV10, and mostly in Mo and W dichalcogenides, a cell about twice as large moved formation energies and levels by 0.02 eV on average (under 1% of the mean energy or gap), though a shallow carrier's can move by 0.2. In that functional VASP repeated 49 formation energies to 0.02 eV on average (0.7% of their mean size), and 99 levels to under 0.01 eV (0.3% of the gap). In 59 cases from across this kind, a search with three times the starts found an HSE06 state that was over 0.1 eV lower (4% of a typical gap) at 10 of 195 charges, by up to 0.85 eV, though at none in a Mo or W dichalcogenide.", "definitions": "A defect counts as named while its guests stay near their sites and no other atom leaves its own by most of a bond. Other defects of the same atoms, such as swaps, weren't searched in full. Charge transition levels are thermodynamic, between the lowest shapes and spins found at each charge, and include the weakly screened energy of charging a sheet in vacuum. Of the band gaps, only the screened hybrid's and G₀W₀'s have that energy too, so a level just beyond another method's edge (a negative depth) can be inside a free sheet's gap. The screened hybrid's depths can be a few tenths of an eV too large, as its gap is mostly wider than G₀W₀'s and lacks spin–orbit coupling. A substrate or a dielectric would narrow the gap, and make donors and acceptors shallower. A carrier spreads over the cell if its mean weight on the outer half of the atoms is over 60% of that on all. A charge that is only such a carrier isn't counted, and a method that doesn't hold a charge has no value for its levels. A defect that is positive at mid-gap acts as a donor, and one that is negative as an acceptor, while a neutral one may still be a deep trap. There two charges are given where a level lies within 0.1 eV, and a neutral defect's spread carrier counts as given up. The screening length is 2π times the in-plane polarisability. One-electron levels are Kohn–Sham eigenvalues above that method's valence band, aligned by the far atoms with no charge correction. They're among the ten bands on either side of the last filled one, less those that spread over the cell. Without spin or spin–orbit coupling each holds two electrons. HSE06's solid reservoirs have r²SCAN+rVV10's cells, which are scaled to its own minimum unless they hold layers, chains or molecules. In a limit that is rich in one of the host's elements, the monolayer sets the other's, and no further compound is considered. A method in which the monolayer is unstable against its elements has no such limits. Heights count from the bent sheet, and nearest atoms are in Å from the defect's middle, with z along the normal. Moments are Hirshfeld's. A small v is a vacancy.", "notes": ["In HSE06 and r²SCAN+rVV10 neutral v_S–v_S is metastable, since the same atoms are lower as another defect, which is described at the end. No barrier between them was calculated, and no other neutral value is of that form.", "In r²SCAN+rVV10 the level to the charge +2 lies well inside the valence band, and isn't listed.", "In HSE06 the charge +1 is stable over less than 0.15 eV, which is within the method's error."], "host_values": {"vacuum": "Energies count from the mean of the two faces' vacuum levels. In HSE06 that of the S face, at positive z, lies 0.78 eV above the Se face's.", "lattice_constants_Å": {"HSE06": [3.215], "r²SCAN+rVV10": [3.237], "rev-vdW-DF2": [3.236]}, "bonds_in_HSE06_Å": {"Mo–S": [2.4], "Mo–Se": [2.5]}, "band_gap_eV": {"HSE06": 2.1, "screened hybrid": 2.59, "r²SCAN+rVV10": 1.67, "rev-vdW-DF2": 1.61, "r²SCAN+rVV10 with spin–orbit coupling": 1.6, "G₀W₀ from r²SCAN, on HSE06's structure": 2.33}, "valence_band_from_the_vacuum_eV": {"HSE06": -6.07, "screened hybrid": -6.33, "r²SCAN+rVV10": -5.88, "rev-vdW-DF2": -5.86, "r²SCAN+rVV10 with spin–orbit coupling": -5.82}, "static_screening_length_in_r²SCAN+rVV10_Å": 46.3, "formation_energy_eV_per_formula_unit": {"HSE06": -2.58, "r²SCAN+rVV10": -2.38, "rev-vdW-DF2": -2.23}}, "formation_energy_when_neutral_eV": {"caution": "Some of these results are doubtful; see the notes after them.", "from α-S": {"HSE06": 6.25, "r²SCAN+rVV10": 6.33, "rev-vdW-DF2": 6.07}, "notes_on_the_results": {"caution": ["At the charge 0 the same atoms were 0.1 eV lower as another defect, in HSE06, which isn't counted."]}}, "energy_to_part_it_into_its_two_neutral_defects_eV": {"HSE06": 0.04, "r²SCAN+rVV10": 0.05, "rev-vdW-DF2": 0.04}, "charge_with_the_Fermi_level_at_mid_gap": {"HSE06": "0", "screened hybrid": "0", "r²SCAN+rVV10": "0", "rev-vdW-DF2": "0"}, "charges_stable_within_the_gap": {"HSE06": [1, 0, -1], "screened hybrid": [1, 0, -1]}, "charge_transition_levels": [{"transition": "(+1/0)", "caution": "Some of these results are doubtful; see the notes after them.", "from_the_vacuum_eV": {"HSE06": -5.99, "screened hybrid": -6.01, "r²SCAN+rVV10": -5.95, "rev-vdW-DF2": -6.0, "r²SCAN+rVV10 with spin–orbit coupling": -5.95}, "above_the_valence_band_eV": {"HSE06": 0.08, "screened hybrid": 0.33, "r²SCAN+rVV10": -0.07, "rev-vdW-DF2": -0.14, "r²SCAN+rVV10 with spin–orbit coupling": -0.13}, "below_the_conduction_band_eV": {"HSE06": 2.03, "screened hybrid": 2.27, "r²SCAN+rVV10": 1.74, "rev-vdW-DF2": 1.75, "r²SCAN+rVV10 with spin–orbit coupling": 1.73}, "notes_on_the_results": {"caution": ["At the charge 0 the same atoms were 0.1 eV lower as another defect, in HSE06, which isn't counted."]}}, {"transition": "(0/-1)", "caution": "Some of these results are doubtful; see the notes after them.", "from_the_vacuum_eV": {"HSE06": -4.49, "screened hybrid": -4.46, "r²SCAN+rVV10": -4.46, "rev-vdW-DF2": -4.41, "r²SCAN+rVV10 with spin–orbit coupling": -4.46}, "above_the_valence_band_eV": {"HSE06": 1.58, "screened hybrid": 1.87, "r²SCAN+rVV10": 1.42, "rev-vdW-DF2": 1.45, "r²SCAN+rVV10 with spin–orbit coupling": 1.36}, "below_the_conduction_band_eV": {"HSE06": 0.53, "screened hybrid": 0.72, "r²SCAN+rVV10": 0.25, "rev-vdW-DF2": 0.16, "r²SCAN+rVV10 with spin–orbit coupling": 0.24}, "notes_on_the_results": {"caution": ["At the charge 0 the same atoms were 0.1 eV lower as another defect, in HSE06, which isn't counted."]}}, {"transition": "(-1/-2)", "from_the_vacuum_eV": {"HSE06": -3.61, "screened hybrid": -3.6, "r²SCAN+rVV10": -3.62, "rev-vdW-DF2": -3.6, "r²SCAN+rVV10 with spin–orbit coupling": -3.61}, "above_the_valence_band_eV": {"HSE06": 2.46, "screened hybrid": 2.73, "r²SCAN+rVV10": 2.26, "rev-vdW-DF2": 2.27, "r²SCAN+rVV10 with spin–orbit coupling": 2.2}, "below_the_conduction_band_eV": {"HSE06": -0.35, "screened hybrid": -0.14, "r²SCAN+rVV10": -0.59, "rev-vdW-DF2": -0.65, "r²SCAN+rVV10 with spin–orbit coupling": -0.6}}], "agreement_of_the_methods": "HSE06, r²SCAN+rVV10 and rev-vdW-DF2 agree on the sign of the formation energy from the elements, and span 0.26 eV, or 4% of the largest. HSE06, screened hybrid, r²SCAN+rVV10 and rev-vdW-DF2 agree on its charge at mid-gap. From the vacuum, the 4 functionals' (+1/0) levels span 0.06 eV, or 3% of HSE06's gap. From the vacuum, the 4 functionals' (0/-1) levels span 0.08 eV, or 4% of HSE06's gap. From the vacuum, the 4 functionals' (-1/-2) levels span 0.02 eV, or 1% of HSE06's gap.", "states": [{"charge": 1, "method": "HSE06", "net_spin_μB": 1, "structure": "A site of S is empty, and around it Mo–Mo is 3.09, 3.13 and 3.20 Å, against 3.21 Å in the perfect sheet. A site of S is empty, and around it Mo–Mo is 3.09, 3.14 and 3.21 Å, against 3.21 Å in the perfect sheet. The two sites are 3.21 Å apart, in one plane of atoms.", "largest_moments_μB": ["Mo -0.23", "Mo 0.19", "Mo 0.19", "Mo 0.18", "Mo 0.18", "Mo 0.10"], "one_electron_levels_in_the_gap_eV": {"HSE06": ["1.40: up, empty, 69% on Mo, 17% on S, 14% on Se", "1.49: up, empty, 73% on Mo, 15% on Se, 12% on S", "1.84 (×2): up, empty, 74% on Mo, 16% on Se, 12% on S", "0.58: down, empty, 67% on Mo, 25% on S, 8% on Se", "1.64 (×2): down, empty, 71% on Mo, 16% on S, 14% on Se", "1.94: down, empty, 73% on Mo, 16% on Se, 12% on S", "2.00: down, empty, 78% on Mo, 12% on Se, 10% on S"], "r²SCAN+rVV10 with spin–orbit coupling": ["0.22: empty", "1.00: empty", "1.04: empty", "1.10: empty", "1.13: empty", "1.33: empty", "1.38 (×2): empty", "1.46: empty"]}, "charge_correction_eV": 0.73, "nearest_atoms": ["Mo 0.82 -3.22 -0.02", "Mo 2.34 -0.49 -0.07", "Mo -2.38 2.32 -0.01", "Mo 0.75 2.27 -0.06", "Mo -0.74 -0.43 -0.08", "S 2.20 1.27 1.50", "S -2.24 -1.29 1.50", "S 3.91 -1.39 1.51", "S 0.75 4.08 1.51", "S -0.75 -4.10 1.55", "S -3.93 1.40 1.55", "S 2.39 -4.12 1.53", "S -2.37 4.13 1.53", "Se -0.84 1.39 -1.73", "Se 0.79 -1.42 -1.73"]}, {"charge": 0, "method": "HSE06", "net_spin_μB": 0, "structure": "A site of S is empty, and around it Mo–Mo is 3.05, 3.09 and 3.17 Å, against 3.21 Å in the perfect sheet. A site of S is empty, and around it Mo–Mo is 3.05, 3.09 and 3.17 Å, against 3.21 Å in the perfect sheet. The two sites are 3.21 Å apart, in one plane of atoms.", "one_electron_levels_in_the_gap_eV": {"HSE06": ["0.25: filled, 64% on Mo, 28% on S, 8% on Se", "1.64 (×2): empty, 71% on Mo, 14% on S, 14% on Se", "1.99: empty, 73% on Mo, 15% on Se, 12% on S"], "r²SCAN+rVV10 with spin–orbit coupling": ["0.16 (×2): filled", "1.14 (×2): empty", "1.17 (×2): empty", "1.44 (×2): empty", "1.50 (×2): empty"]}, "nearest_atoms": ["Mo 0.81 -3.19 -0.05", "Mo -2.36 2.30 -0.05", "Mo 2.32 -0.49 -0.10", "Mo 0.73 2.25 -0.10", "Mo -0.73 -0.42 -0.13", "S 2.19 1.27 1.48", "S -2.22 -1.28 1.48", "S 3.88 -1.38 1.49", "S 0.74 4.05 1.49", "S -0.74 -4.08 1.53", "S -3.90 1.40 1.53", "S -2.36 4.10 1.51", "S 2.37 -4.09 1.51", "Se -0.83 1.38 -1.79", "Se 0.78 -1.41 -1.79"]}, {"charge": -1, "method": "HSE06", "net_spin_μB": 1, "structure": "A site of S is empty, and around it Mo–Mo is 2.99, 3.11 and 3.23 Å, against 3.21 Å in the perfect sheet. A site of S is empty, and around it Mo–Mo is 2.99, 3.12 and 3.24 Å, against 3.21 Å in the perfect sheet. The two sites are 3.21 Å apart, in one plane of atoms.", "largest_moments_μB": ["Mo 0.57", "Mo 0.55", "Mo 0.43", "Mo -0.28", "Mo -0.27", "Mo -0.06", "Mo -0.06"], "one_electron_levels_in_the_gap_eV": {"HSE06": ["0.18: up, filled, 63% on Mo, 27% on S, 9% on Se", "0.87: up, filled, 72% on Mo, 14% on S, 14% on Se", "1.80: up, empty, 72% on Mo, 15% on S, 13% on Se", "2.09: up, empty, 76% on Mo, 13% on Se, 12% on S", "0.13: down, filled, 74% on Mo, 16% on S, 10% on Se", "0.34: down, filled, 67% on Mo, 25% on S, 8% on Se", "1.94: down, empty, 69% on Mo, 16% on S, 15% on Se", "2.04: down, empty, 72% on Mo, 17% on Se, 12% on S"], "r²SCAN+rVV10 with spin–orbit coupling": ["0.10: filled", "0.19: filled", "0.29: filled", "0.90: filled", "1.32: empty", "1.43: empty", "1.50: empty", "1.56: empty"]}, "charge_correction_eV": 0.73, "nearest_atoms": ["Mo 2.32 -0.51 -0.11", "Mo 0.73 2.26 -0.11", "Mo -0.67 -0.39 -0.12", "Mo 0.84 -3.24 -0.09", "Mo -2.39 2.35 -0.09", "S 2.16 1.24 1.48", "S -2.19 -1.26 1.47", "S 0.73 4.06 1.48", "S 3.88 -1.40 1.48", "S -0.72 -4.09 1.52", "S -3.90 1.42 1.52", "S 2.39 -4.11 1.51", "S -2.37 4.12 1.51", "Se -0.85 1.40 -1.79", "Se 0.79 -1.43 -1.80"]}, {"charge": -2, "method": "HSE06", "net_spin_μB": 2, "structure": "A site of S is empty, and around it Mo–Mo is 2.97, 3.21 and 3.23 Å, against 3.21 Å in the perfect sheet. A site of S is empty, and around it Mo–Mo is 2.97, 3.21 and 3.23 Å, against 3.21 Å in the perfect sheet. The two sites are 3.21 Å apart, in one plane of atoms.", "largest_moments_μB": ["Mo 0.70", "Mo 0.70", "Mo 0.22", "Mo 0.22", "Mo 0.13", "Mo -0.07", "Mo -0.07"], "one_electron_levels_in_the_gap_eV": {"HSE06": ["0.13: up, filled, 74% on Mo, 16% on S, 11% on Se", "0.21: up, filled, 66% on Mo, 24% on S, 11% on Se", "0.97: up, filled, 74% on Mo, 13% on Se, 12% on S", "1.06: up, filled, 70% on Mo, 16% on S, 14% on Se", "0.36: down, filled, 77% on Mo, 14% on S, 9% on Se", "0.67: down, filled, 70% on Mo, 22% on S, 9% on Se"], "r²SCAN+rVV10 with spin–orbit coupling": ["0.14: filled", "0.24: filled", "0.32: filled", "0.53: filled", "1.02: filled", "1.07: filled"]}, "charge_correction_eV": 2.94, "nearest_atoms": ["Mo -0.66 -0.38 -0.11", "Mo 2.32 -0.42 -0.15", "Mo 0.79 2.22 -0.15", "Mo -2.41 2.33 -0.10", "Mo 0.82 -3.26 -0.10", "S -2.19 -1.26 1.47", "S 2.20 1.27 1.50", "S 3.86 -1.37 1.45", "S 0.75 4.02 1.45", "S -3.91 1.41 1.52", "S -0.73 -4.09 1.52", "S -2.37 4.11 1.50", "S 2.38 -4.11 1.50", "Se 0.79 -1.42 -1.80", "Se -0.84 1.39 -1.80"], "next_states_found": [{"higher_by_eV": {"HSE06": 0.23}, "net_spin_μB": 0, "structure": "A site of S is empty, and around it Mo–Mo is 2.89, 2.96 and 3.26 Å, against 3.21 Å in the perfect sheet. A site of S is empty, and around it Mo–Mo is 2.89, 2.97 and 3.26 Å, against 3.21 Å in the perfect sheet. The two sites are 3.21 Å apart, in one plane of atoms. The sheet bends by 0.2 Å across the cell."}]}], "the_same_neutral_atoms_as_another_defect": {"lower_by_eV": {"HSE06": 0.08, "r²SCAN+rVV10": 0.08}, "method": "HSE06", "net_spin_μB": 0, "structure": "One Se lies 0.27 Å outwards and 0.10 Å sideways from a site of S, with 3 Mo at 2.48 (×2) and 2.51 Å. A site of S is empty, and around it Mo–Mo is 3.12, 3.14 and 3.17 Å, against 3.21 Å in the perfect sheet. A site of Se is empty, and around it Mo–Mo is 3.08 (×2) and 3.10 Å, against 3.21 Å in the perfect sheet."}, "run_times": ["r²SCAN+rVV10 single point in our DFT code (48 atoms): 18 s on 4 vCPUs (AMD EPYC).", "r²SCAN+rVV10 rough relaxations of the search, up to eight in turn, in our DFT code, 17 runs (46 atoms): 27 to 1,422 s each on 4 vCPUs (AMD EPYC, Intel Xeon).", "relaxations with a learned potential, and not DFT (46 atoms): 8 s on one shared H100.", "relaxations with the learned potential PET-MAD, and not DFT (46 atoms): 60 s on 16 vCPUs (Intel Xeon).", "r²SCAN+rVV10 single point in our DFT code, 6 runs (106 to 108 atoms): 32 to 111 s each on 16 vCPUs (AMD EPYC, Intel Xeon).", "r²SCAN+rVV10 relaxation in our DFT code, 9 runs (106 atoms): 42 to 503 s each on 16 vCPUs (AMD EPYC, Intel Xeon).", "HSE06 single point in our DFT code (108 atoms): 18 s on one H200.", "HSE06 relaxation in our DFT code, 4 runs (106 atoms): 109 to 548 s each on 16 vCPUs (AMD EPYC, Intel Xeon).", "HSE06 relaxation in our DFT code, 2 runs (106 atoms): 18 to 21 s each on one H100.", "r²SCAN+rVV10 search for a lower electronic state in our DFT code, 6 runs (106 atoms): 246 to 653 s each on 16 vCPUs (AMD EPYC, Intel Xeon).", "HSE06 search for a lower electronic state in our DFT code (106 atoms): 8,319 s on 16 vCPUs (AMD EPYC 9755).", "HSE06 search for a lower electronic state in our DFT code, 5 runs (106 atoms): 40 to 91 s each on one H100.", "screened hybrid single point in our DFT code (108 atoms): 24 s on one H200.", "screened hybrid single point with a search for a lower electronic state in our DFT code, 4 runs (106 atoms): 37 to 122 s each on one H100.", "rev-vdW-DF2 single point in our DFT code (108 atoms): 30 s on 16 vCPUs (AMD EPYC).", "rev-vdW-DF2 relaxation with a search for a lower electronic state in our DFT code, 4 runs (106 atoms): 63 to 230 s each on 16 vCPUs (AMD EPYC, Intel Xeon).", "r²SCAN+rVV10 spin–orbit single point in our DFT code (108 atoms): 14 s on one H200.", "r²SCAN+rVV10 spin–orbit single point with a search for a lower electronic state in our DFT code, 4 runs (106 atoms): 20 to 47 s each on one H100."]}